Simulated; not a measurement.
{"formula": "WCr5", "space_group": "Cmmm", "property": "optical response and colour of a metal", "method": {"name": "r²SCAN", "program": "dft", "known_error": "In our tests on 21 metals, its reflectance near 633 nm missed the measured one by 4 percentage points in the median, but by 19 to 28 in copper, TiN and AuAl₂, and in an earlier test by 38 in VN."}, "notes": ["The spectrum is that of independent particles, without local fields or spin–orbit coupling. The free electrons' damping isn't calculated, but taken as 0.1 eV. The transitions between bands are smeared by 0.1 eV, and their lifetimes, which would smooth peaks and dips, are left out.", "A reflectance is a flat surface's at normal incidence, and the colour is that of its mirror reflection in daylight. They and ε are means over polarisations. The film is free-standing and has that mean ε, and the sunlight is AM1.5G. The sphere is far smaller than the wavelength, and a value for a range is a mean over photon energy.", "These are the figures of the magnetic order that is given, and can change much with that order. The plasma energy and colour can be far off if the moments are false.", "The lowest plasmon is taken as the first energy at which ε₁ rises through zero with an ε₂ under 2, or under 5 if that zero is sharp. The strongest peak of energy loss can lie far higher. Over 8 eV ε₁ often grazes zero, so the plasmon can be many eV wide, and another zero could have counted. Its energy hasn't been tested against measurement.", "The remaining notes are on the crystal's structure and ground state.", "r²SCAN puts the magnetic metals Cr, Fe and Co too low in energy beside many of their compounds, so one that has been made can seem unstable, most of all where that element is among its competing phases.", "The magnetic orders were compared without spin–orbit coupling, which is strong on W, and can change which is lowest.", "r²SCAN can give a metal moments that are too large, or that the real one lacks, and can choose the wrong order."], "structure": {"cell": {"a": 4.21, "b": 12.658, "c": 2.984}, "sites": [["W", "2a", 0, 0, 0], ["Cr", "2c", 0.5, 0, 0.5], ["Cr", "4i", 0, 0.3313, 0], ["Cr", "4j", 0, 0.1676, 0.5]], "relaxed_in": "r²SCAN", "starting_structure": "a calculated one from the Alexandria database"}, "values": {"unscreened_plasma_energy_of_free_electrons_eV": 3.27, "least_unscreened_plasma_energy_over_polarisations_eV": 2.83, "polarisation_of_plasmon_and_onset": "along c", "lowest_plasmon_eV": 17.14, "interband_onset_eV": null, "reflectance_percent": {"450 nm": 57, "550 nm": 59, "633 nm": 57, "650 nm": 57}, "permittivity_at_633_nm": {"ε1": 22, "ε2": 34}, "interband_ε2": {"0.5 eV": 16, "0.75 eV": 11, "1 eV": 15, "1.25 eV": 19, "1.5 eV": 24, "2 eV": 34, "3 eV": 30, "5 eV": 14}, "colour_CIELAB": {"L*": 81, "a*": -2, "b*": 1, "C*": 2}, "sunlight_absorbed_by_an_opaque_piece_percent": 45, "daylight_through_a_10_nm_film_percent": 11, "width_of_hyperbolic_range_eV": 0.0, "absorption_of_a_small_sphere_in_water_um2_per_um3": {"400 to 700 nm": 6.9, "700 to 1350 nm": 2.1}, "mean_interband_ε2_from_800_to_2500_nm": 16}, "ground_state": {"method": "r²SCAN", "program": "dft", "energy_above_hull_meV_per_atom": 101, "magnetic_order": "ferrimagnetic"}, "notes_on_the_results": {"notes": ["The free electrons' plasma energy is 3.27 eV (3.4 along a, 2.8 along b and 3.5 along c). The plasmon is given for light polarised along c, where the crystal conducts best. That polarisation's ε₁ first rises through zero at 0.63 eV, but with an ε₂ of 16 that is too damped to count as a plasmon. The lowest zero that is sharp, or has little loss, is the plasmon at 17.14 eV.", "Up to 8 eV, the mean ε₂ of the transitions between bands has a local peak of 36 at 2.2 eV. For light polarised along c, the ε₂ of the transitions between bands is already over 1 at 0.3 eV, the lowest energy that is looked at, so no onset is given. A clear window, in which it stays under 1 just above the plasmon, is looked for only where the plasmon lies under 5 eV.", "Between 0.5 and 5 eV, a small sphere of it in water absorbs with its most prominent peak at 0.60 eV, where its cross-section for each volume is 3.7 μm² per μm³ and ε is 0.73 + 11i for the polarisation that absorbs most. By 5 eV that cross-section has risen further, to 32. The sphere's plasmon needs ε₁ near −3.5 and a small ε₂.", "From 3.09 eV to 3.60 eV, ε₁ is negative for one polarisation and positive for another, and that is the widest of several such stretches. But to count as hyperbolic it has to be larger in size than ε₂ in both, and no such range is 0.05 eV wide. Within that stretch it comes nearest at 3.47 eV, where ε is 1.7 + 26i along a, 1.1 + 27i along b and −1.6 + 25i along c."]}, "run_times": {"this_property": ["r²SCAN single point with independent-particle optics (6 atoms, 1,080 k-points, 540-point k-mesh for the optics, 99 bands, k·p interpolation between the k-points, spin-polarised): 2.2 min on 4 vCPUs (AMD EPYC)."]}}